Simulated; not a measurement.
{"formula": "Li3SrCuN2", "space_group": "I4_1md", "property": "orbital make-up of the electronic states", "method": {"name": "r²SCAN, with Löwdin's projections of the states", "program": "our DFT code", "known_error": "In our tests on 61 crystals, our DFT code and VASP agreed within 0.05 eV on a centre and 1 point on a share nine times in ten, but another choice of orbitals often changes a share by 10 to 60% of itself, and typically moves a centre by 0.1 eV, or by 0.3 for an early metal's d and 0.7 for a metal's p."}, "notes": ["Our DFT code projects the states on free atoms' orbitals, made orthogonal by Löwdin's method, and our own script averages over energy, so counts and shares are approximate.", "A shell's centre is the mean energy of the middle 80% of its filled states, over all its element's atoms, and its marks are the means around their 10% and 90% points. Its count includes its share of the bonds, so a formally empty shell has one too.", "What a shell has below the lowest energy that is counted, as in the 2s bands of N, O and F, is left out, so its count can be short.", "Energies are from the valence-band top, and states are counted down to −12 eV. A shell may have gaps between its marks, so its centre is a mean and needn't be a level. Weight in a distant band can pull a mark far out, and the centre too.", "The shares of the highest filled and the lowest empty state are means over any states that are degenerate with them. Those within 0.3 eV can differ, since a flatter band nearby can outweigh that state.", "The empty d shell of Sr is projected on for the shares, and not for the counts.", "The d shell of Sr is wide enough to take in part of the neighbours' states, so its weight in the filled states can be too high."], "caution": "Some of these results are doubtful; see the notes after them.", "values": {"filled_shells": {"Cu 3d": {"electrons_per_atom": 9.6, "centre_eV": -2.84, "lower_mark_eV": -4.2, "upper_mark_eV": -1.4}, "N 2p": {"electrons_per_atom": 4.8, "centre_eV": -2.03, "lower_mark_eV": -4.5, "upper_mark_eV": -0.7}}, "shares_within_0.3_eV_of_the_valence_band_top_percent": {"N 2p": 54, "Cu 3d": 36, "Sr 4d": 5, "the rest": 5}, "shares_within_0.3_eV_of_the_conduction_band_bottom_percent": {"Sr 4d": 36, "N 2p": 8, "Cu 3d": 3, "the rest": 52}, "shares_of_the_highest_filled_state_percent": {"N 2p": 58, "Cu 3d": 35, "Sr 4d": 5, "the rest": 2}, "shares_of_the_lowest_empty_state_percent": {"Sr 4d": 38, "N 2p": 5, "the rest": 56}}, "structure": {"cell": {"a": 3.716, "c": 27.363}, "sites": [["Li", "4a", 0, 0, 0], ["Li", "4a", 0, 0, 0.2058], ["Li", "4a", 0, 0, 0.5262], ["Sr", "4a", 0, 0, 0.101], ["Cu", "4a", 0, 0, 0.6746], ["N", "4a", 0, 0, 0.2839], ["N", "4a", 0, 0, 0.9214]], "relaxed_in": "r²SCAN", "starting_structure": "a calculated one, made by putting other elements into a structure from the Materials Project or the Crystallography Open Database and relaxing it with the learned potential PET-OMat"}, "ground_state": {"method": "r²SCAN", "program": "our DFT code", "energy_above_hull_meV_per_atom": 18, "magnetic_order": "none"}, "notes_on_the_results": {"notes": ["The rest of the states lies in shells that aren't named, such as most elements' outer s, or in no orbital, as between the atoms. At the conduction-band bottom it is so large that the named shells are a poor description. Most metals' empty p shells aren't projected on, so their neighbours' counts and shares take in part of that weight.", "The remaining notes are on the crystal's structure and ground state.", "At its size, the gap in r²SCAN is typically 20 to 40% too narrow, by our tests, and can be under half the real one."]}, "run_times": {"this_property": ["Our DFT code, r²SCAN single point with density of states, 2 runs (14 atoms, 8×8×8 k-mesh, 15×15×15 k-mesh for the density of states): 50 to 67 s each on 16 vCPUs (Intel Xeon).", "Of these, the runs added for the analysis of the shells (methods run: r²SCAN) used 18 vCPU-minutes.", "Of these, the runs added for the analysis of the band edges (methods run: r²SCAN) used 13 vCPU-minutes.", "A calculation may also rest on runs that weren't added for it."]}}